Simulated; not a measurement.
{"formula": "V3O5F", "space_group": "Amm2", "property": "magnetic ordering temperature, exchange couplings and magnons", "method": {"name": "r²SCAN+U (U = 1 eV on V) fit to collinear orders' energies, with a classical Monte Carlo", "program": "The DFT code and UppASD 6.0.2", "known_error": "On oxides and fluorides with a U it was mostly too low, and came within a quarter of the measured ordering temperature for 7 of 9 in our first test but only 1 of 11 in a second, where it gave 0.1 to 2 times the measured one, and it was far too high for a ferromagnetic iodide."}, "notes": ["The couplings are from the energies of collinear orders, with the relaxed crystal held. 25 runs were made, in cells of up to 36 atoms. The k-meshes have 60 to 100 points.", "The Curie–Weiss temperature is much rougher than an ordering temperature, and can have the wrong sign where couplings compete.", "A coupling's neighbours are the number of such pairs that an atom of its first site has, on average.", "With a U the couplings and magnons may still be too strong. Classical spins order too low, which can hide that in the temperature.", "An element's sites are numbered as they come in the structure.", "The remaining notes are on the crystal's structure and ground state.", "In our tests on oxides, the gap in r²SCAN with a U missed measured ones by 0.5 eV on average, and was about as often too wide as too narrow.", "r²SCAN+U can choose the wrong magnetic order, or give one to a crystal that really has none."], "caution": "Some of these results are doubtful; see the notes after them.", "values": {"curie_temperature_K": 141, "mean_field_temperature_K": 232, "curie_weiss_temperature_K": 190, "model_keeps_the_order": true, "magnon_bandwidth_meV": 180, "spin_wave_stiffness_meV_Å2": 104, "exchange_stiffness_pJ_per_m": 1.8, "mean_spins_with_what_they_induce_μB": {"V1": 2.0, "V2": 2.0, "V3": 1.0, "V4": 1.0}, "chief_couplings": [{"pair": "V3–V3", "distance_Å": 2.81, "neighbours": 1, "J_meV": -10.6}, {"pair": "V4–V4", "distance_Å": 2.98, "neighbours": 1, "J_meV": 10.2}, {"pair": "V1–V4", "distance_Å": 3.06, "neighbours": 2, "J_meV": 2.0}, {"pair": "V2–V4", "distance_Å": 3.35, "neighbours": 2, "J_meV": 19.8}, {"pair": "V2–V4", "distance_Å": 3.46, "neighbours": 4, "J_meV": 8.3}, {"pair": "V2–V4", "distance_Å": 3.83, "neighbours": 2, "J_meV": -2.3}, {"pair": "V3–V4", "distance_Å": 3.41, "neighbours": 1, "J_meV": 4.8}, {"pair": "V3–V4", "distance_Å": 3.53, "neighbours": 2, "J_meV": 7.8}, {"pair": "V1–V3", "distance_Å": 3.42, "neighbours": 4, "J_meV": 10.2}, {"pair": "V1–V3", "distance_Å": 3.55, "neighbours": 2, "J_meV": 1.8}, {"pair": "V1–V3", "distance_Å": 3.56, "neighbours": 2, "J_meV": 5.1}]}, "structure": {"cell": {"a": 9.064, "b": 6.232, "c": 6.53}, "sites": [["V", "2a", 0, 0, 0], ["V", "2b", 0.5, 0, 0.4973], ["V", "4c", 0.1551, 0, 0.4984], ["V", "4c", 0.3358, 0, 0.9572], ["O", "2a", 0, 0, 0.303], ["O", "2a", 0, 0, 0.6904], ["O", "4c", 0.3342, 0, 0.6921], ["O", "4e", 0.5, 0.1939, 0.9954], ["O", "8f", 0.1755, 0.2044, 0.9957], ["F", "4c", 0.3325, 0, 0.2911]], "relaxed_in": "r²SCAN+U (U = 1 eV on V)", "starting_structure": "a calculated one from the Alexandria database"}, "ground_state": {"method": "r²SCAN+U", "program": "dft", "energy_above_hull_meV_per_atom": 6, "magnetic_order": "ferromagnetic"}, "notes_on_the_results": {"notes": ["They are fitted to E = −Σ J e·e over pairs of unit vectors, so a positive J favours parallel spins. There are 16 couplings, out to 4.5 Å, which take in those of longer bonds. Of the couplings, 5 are too small to tell from none, and taken as none. The fit has no separate term for one bond within that reach, at 4.51 Å, so its coupling is either missing or taken in by others. The fit misses the energies by 0.83 meV per spin, where those energies span 56 meV per spin. So large a misfit could hide weak couplings that matter, so the results are rough.", "All of one atom's couplings add up to: V1 +58.7, V2 +68.2, V3 +37.1, V4 +66.7 meV.", "In the model this order is stable against every small turn, so no spiral, canting or other order lies lower.", "The magnons are from linear spin-wave theory without anisotropy. Their stiffness is the geometric mean of three principal values that run from 61 to 260 meV Å².", "With the same couplings, quantum spins that all had one S would have mean-field and Curie–Weiss temperatures (S + 1)/S times as large as these classical ones. But the model's moments differ in size, and if the real spins do too, no such factor holds.", "The remaining notes are on the crystal's structure and ground state.", "The crystal lies 6 meV per atom above another structure of this formula, one from the Materials Project in space group Pmn2_1."]}, "run_times": {"this_property": ["r²SCAN+U single point, 8 runs (18 atoms, 100 k-points, spin-polarised): 45 to 58 s each on 4 vCPUs (Intel Xeon), summing to 7.1 min.", "r²SCAN+U single point, 17 runs (spin-polarised): from 21 s (36 atoms, 60 k-points) to 92 s (36 atoms, 72 k-points) on 16 vCPUs, summing to 12 min.", "UppASD, classical Heisenberg Monte Carlo temperature scan with the model's ground state and spin waves (6 spins and 26 couplings per cell, supercells of some thousands of spins): 21 s on 16 vCPUs (AMD EPYC).", "Together these used 3.8 vCPU-hours."]}}